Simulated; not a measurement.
{"formula": "C26H36NiO4P2", "space_group": "P-1", "property": "electric field gradients and quadrupole couplings", "method": {"name": "r²SCAN+rVV10", "program": "our DFT code", "known_error": "In our tests on 74 crystals, none a known magnet or with a U, 83 quadrupole couplings lay typically 10% from the measured ones, but small ones can be far off, and in four salts with nearly degenerate d orbitals Fe's Mössbauer splittings were mostly 1.6 to 3 times too large."}, "notes": ["The gradients are for atoms at rest. Vzz is the tensor's principal value of largest size. A coupling is the size of eQVzz/h, for the isotope's tabulated quadrupole moment Q (Stone, IAEA, INDC(NDS)-0833, 2021). A site's number counts its element's sites in the structure's order.", "The gradient at Ni is less sure than the known error says. In our repeats of gradients over 0.3 × 10²¹ V/m² that passed our other checks, our DFT code's and VASP's sizes differed by over a quarter at 17 of 48 sites of Ni and 12 of 44 of Ir, against 4% of all others.", "The gradients are those of the magnetic state, whose order, uneven filling of the orbitals or slight distortion can give a site a gradient or an asymmetry that the structure's symmetry forbids. Where it makes a site's atoms differ, the largest is given. An NQR line leaves out the hyperfine field of that order, which would split it.", "Our tests had no ²H. Where water or a CH₃, NH₃ or NH₄ group turns, a measured coupling is an average, and can be far smaller.", "The remaining notes are on the crystal's structure and ground state.", "Without a U, the gap in r²SCAN+rVV10 of a compound with moments on an open d shell can be several times too narrow.", "r²SCAN+rVV10 can choose the wrong magnetic order, or give one to a crystal that really has none."], "caution": "Some of these results are doubtful; see the notes after them.", "structure": {"cell": {"a": 8.236, "b": 8.718, "c": 9.992, "alpha": 65.94, "beta": 80.19, "gamma": 76}, "sites": [["Ni", "1a", 0, 0, 0], ["H", "2i", 0.0235, 0.7871, 0.7481], ["H", "2i", 0.0606, 0.3332, 0.0768], ["H", "2i", 0.1199, 0.8626, 0.4704], ["H", "2i", 0.1239, 0.5709, 0.8419], ["H", "2i", 0.1535, 0.3539, 0.562], ["H", "2i", 0.1382, 0.5484, 0.1814], ["H", "2i", 0.0616, 0.6574, 0.5499], ["H", "2i", 0.2492, 0.6915, 0.4319], ["H", "2i", 0.2176, 0.1254, 0.4229], ["H", "2i", 0.2743, 0.0621, 0.1948], ["H", "2i", 0.3287, 0.6191, 0.1569], ["H", "2i", 0.314, 0.475, 0.0765], ["H", "2i", 0.365, 0.422, 0.642], ["H", "2i", 0.3107, 0.716, 0.6634], ["H", "2i", 0.37, 0.3681, 0.834], ["H", "2i", 0.4271, 0.2325, 0.4927], ["H", "2i", 0.4749, 0.22, 0.7552], ["H", "2i", 0.4607, 0.8925, 0.9585], ["C", "2i", 0.0283, 0.7986, 0.3161], ["C", "2i", 0.0564, 0.6889, 0.8551], ["C", "2i", 0.1143, 0.2696, 0.671], ["C", "2i", 0.118, 0.7477, 0.4519], ["C", "2i", 0.2097, 0.2391, 0.7868], ["C", "2i", 0.2463, 0.5841, 0.1038], ["C", "2i", 0.3327, 0.1474, 0.3528], ["C", "2i", 0.363, 0.3194, 0.7508], ["C", "2i", 0.3677, 0.7984, 0.8234], ["C", "2i", 0.3642, 0.1119, 0.2258], ["C", "2i", 0.4011, 0.7639, 0.6955], ["C", "2i", 0.4501, 0.209, 0.392], ["C", "2i", 0.4865, 0.8616, 0.8612], ["P", "2i", 0.1746, 0.7702, 0.9412], ["O", "2i", 0.0924, 0.9005, 0.1993], ["O", "2i", 0.1802, 0.148, 0.9208]], "relaxed_in": "r²SCAN+rVV10", "starting_structure": "a measured one from the Crystallography Open Database"}, "values": {"sites": {"Ni": {"Vzz_1e21_V_per_m2": 2.27, "asymmetry": 0.91, "isotope": "61Ni", "quadrupole_coupling_size_MHz": 8.89, "highest_NQR_line_MHz": 5.02}, "H1": {"Vzz_1e21_V_per_m2": 2.86, "asymmetry": 0.01, "isotope": "2H", "quadrupole_coupling_size_MHz": 0.198, "highest_NQR_line_MHz": 0.149}, "H2": {"Vzz_1e21_V_per_m2": 2.83, "asymmetry": 0.0, "isotope": "2H", "quadrupole_coupling_size_MHz": 0.195, "highest_NQR_line_MHz": 0.147}, "H3": {"Vzz_1e21_V_per_m2": 2.81, "asymmetry": 0.03, "isotope": "2H", "quadrupole_coupling_size_MHz": 0.194, "highest_NQR_line_MHz": 0.147}, "H4": {"Vzz_1e21_V_per_m2": 2.83, "asymmetry": 0.01, "isotope": "2H", "quadrupole_coupling_size_MHz": 0.195, "highest_NQR_line_MHz": 0.147}, "H5": {"Vzz_1e21_V_per_m2": 2.95, "asymmetry": 0.14, "isotope": "2H", "quadrupole_coupling_size_MHz": 0.204, "highest_NQR_line_MHz": 0.16}, "H6": {"Vzz_1e21_V_per_m2": 2.81, "asymmetry": 0.0, "isotope": "2H", "quadrupole_coupling_size_MHz": 0.194, "highest_NQR_line_MHz": 0.146}, "H7": {"Vzz_1e21_V_per_m2": 2.8, "asymmetry": 0.03, "isotope": "2H", "quadrupole_coupling_size_MHz": 0.193, "highest_NQR_line_MHz": 0.146}, "H8": {"Vzz_1e21_V_per_m2": 2.8, "asymmetry": 0.03, "isotope": "2H", "quadrupole_coupling_size_MHz": 0.193, "highest_NQR_line_MHz": 0.146}, "H9": {"Vzz_1e21_V_per_m2": 2.91, "asymmetry": 0.06, "isotope": "2H", "quadrupole_coupling_size_MHz": 0.201, "highest_NQR_line_MHz": 0.154}, "H10": {"Vzz_1e21_V_per_m2": 2.7, "asymmetry": 0.06, "isotope": "2H", "quadrupole_coupling_size_MHz": 0.186, "highest_NQR_line_MHz": 0.143}, "H11": {"Vzz_1e21_V_per_m2": 2.85, "asymmetry": 0.01, "isotope": "2H", "quadrupole_coupling_size_MHz": 0.197, "highest_NQR_line_MHz": 0.148}, "H12": {"Vzz_1e21_V_per_m2": 2.8, "asymmetry": 0.0, "isotope": "2H", "quadrupole_coupling_size_MHz": 0.193, "highest_NQR_line_MHz": 0.145}, "H13": {"Vzz_1e21_V_per_m2": 2.84, "asymmetry": 0.03, "isotope": "2H", "quadrupole_coupling_size_MHz": 0.196, "highest_NQR_line_MHz": 0.149}, "H14": {"Vzz_1e21_V_per_m2": 2.92, "asymmetry": 0.07, "isotope": "2H", "quadrupole_coupling_size_MHz": 0.202, "highest_NQR_line_MHz": 0.155}, "H15": {"Vzz_1e21_V_per_m2": 2.8, "asymmetry": 0.02, "isotope": "2H", "quadrupole_coupling_size_MHz": 0.194, "highest_NQR_line_MHz": 0.146}, "H16": {"Vzz_1e21_V_per_m2": 2.9, "asymmetry": 0.06, "isotope": "2H", "quadrupole_coupling_size_MHz": 0.201, "highest_NQR_line_MHz": 0.153}, "H17": {"Vzz_1e21_V_per_m2": 2.74, "asymmetry": 0.02, "isotope": "2H", "quadrupole_coupling_size_MHz": 0.189, "highest_NQR_line_MHz": 0.143}, "H18": {"Vzz_1e21_V_per_m2": 2.84, "asymmetry": 0.07, "isotope": "2H", "quadrupole_coupling_size_MHz": 0.196, "highest_NQR_line_MHz": 0.151}, "C1": {"Vzz_1e21_V_per_m2": 4.01, "asymmetry": 0.57}, "C2": {"Vzz_1e21_V_per_m2": 0.56, "asymmetry": 0.55}, "C3": {"Vzz_1e21_V_per_m2": 0.102, "asymmetry": 0.69}, "C4": {"Vzz_1e21_V_per_m2": -0.39, "asymmetry": 0.63}, "C5": {"Vzz_1e21_V_per_m2": 4.1, "asymmetry": 0.54}, "C6": {"Vzz_1e21_V_per_m2": 0.72, "asymmetry": 0.2}, "C7": {"Vzz_1e21_V_per_m2": 2.9, "asymmetry": 0.23}, "C8": {"Vzz_1e21_V_per_m2": 0.46, "asymmetry": 0.11}, "C9": {"Vzz_1e21_V_per_m2": 2.58, "asymmetry": 0.35}, "C10": {"Vzz_1e21_V_per_m2": 3.39, "asymmetry": 0.12}, "C11": {"Vzz_1e21_V_per_m2": 2.74, "asymmetry": 0.13}, "C12": {"Vzz_1e21_V_per_m2": 2.99, "asymmetry": 0.17}, "C13": {"Vzz_1e21_V_per_m2": 2.89, "asymmetry": 0.13}, "P": {"Vzz_1e21_V_per_m2": -10.8, "asymmetry": 0.09}, "O1": {"Vzz_1e21_V_per_m2": -12.0, "asymmetry": 0.68, "Vzz_axis": "at 85° to its shortest bond (to C)", "isotope": "17O", "quadrupole_coupling_size_MHz": 7.43, "highest_NQR_line_MHz": 2.07}, "O2": {"Vzz_1e21_V_per_m2": -12.3, "asymmetry": 0.61, "Vzz_axis": "at 85° to its shortest bond (to C)", "isotope": "17O", "quadrupole_coupling_size_MHz": 7.62, "highest_NQR_line_MHz": 2.15}}}, "ground_state": {"method": "r²SCAN+rVV10", "program": "our DFT code", "energy_above_hull_meV_per_atom": 160, "magnetic_order": "ferromagnetic", "kind_of_order_is_decided_in_this_method": false}, "notes_on_the_results": {"notes": ["By Löwdin's projections, O1's p orbital along the axis of Vzz holds 1.81 electrons, and the two across it 1.51 each on average; O2's p orbital along the axis of Vzz holds 1.82 electrons, and the two across it 1.51 each on average. These counts move charge from anions to cations, so they compare only between sites with like neighbours, and to about 0.03 electron. In our tests such counts followed large changes of a gradient, but not always those of about 10%.", "Where the asymmetry is near 1, Vzz's sign and axis say little.", "The remaining notes are on the crystal's structure and ground state.", "Its volume ends 6% smaller than in the measured structure from which it began. The calculation leaves out thermal and zero-point expansion.", "The magnetic order is undecided, since the lowest states are too close to rank with confidence. The spins lie 8.2 Å or more apart and hardly couple, so they would be paramagnetic at all but the lowest temperatures.", "The gap depends on the order: in r²SCAN+rVV10 and on the same k-points, another state, with opposed spins and no net moment, has a gap that is 0.06 eV wider."]}, "run_times": {"this_property": ["Our DFT code, r²SCAN+rVV10 single point with electric field gradients (69 atoms, 80 k-points, spin-polarised): 1.7 min on 16 vCPUs (AMD EPYC).", "Our DFT code, r²SCAN+rVV10 single point (69 atoms, 80 k-points, spin-polarised): 82 s on 16 vCPUs (AMD EPYC).", "Together these used 49 vCPU-minutes."]}}